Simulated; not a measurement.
{"formula": "GeS2", "space_group": "I4_1/acd", "property": "point defect", "of": {"defect": "Al on Ge's site"}, "method": {"name": "HSE06 supercell at one k-point, with the atoms held where r²SCAN+rVV10 left them after a search in PBEsol, and corrected for its size", "program": "VASP 6.6.1, with our DFT code for the band gap and the permittivities, and pydefect 0.10.1 for the correction", "known_error": "Only two deep acceptors' levels were checked, which were 0.06 and 0.13 eV deeper than measured; it binds localised holes less deeply than our study in r²SCAN, by up to 2 eV in the widest gaps."}, "notes": ["Charges from +3 to −1 were calculated, in a supercell of 48 atoms whose images lie 11.0 Å apart. There, at one mean-value k-point, away from Γ, VASP relaxed 17 defect structures with PBEsol, and then, with r²SCAN+rVV10, the best at each charge that the defect held. A relaxation stops, often at its first step in the second functional, once it is predicted to gain under 4 meV more in the first or 8 meV in the second, and that gain is counted. One that runs out of steps may have up to 50 meV left. The size correction (after Kumagai and Oba) uses a static permittivity of 6.4 to 6.8 by axis.", "This Al has no valence electron left to give once the defect's charge is −1, so at +1 the further holes are on the host's atoms. Only the nearest neighbours are listed, so longer bonds may be left out.", "The remaining notes are on the crystal's structure and ground state.", "The gap in r²SCAN+rVV10 is typically 20 to 30% too narrow, by our tests."], "caution": "Some of these results are doubtful; see the notes after them.", "values": {"host_band_gap_eV": 3.36, "stable_charges": [1, 0, -1], "further_charges_may_be_stable": true, "transition_levels": [{"charges": "+1/0", "above_valence_band_eV": 0.12, "below_conduction_band_eV": 3.24}, {"charges": "0/-1", "above_valence_band_eV": 0.74, "below_conduction_band_eV": 2.61}]}, "structure": {"origin_choice": 2, "cell": {"a": 11.046, "c": 18.837}, "sites": [["Ge", "32g", 0.0943, 0.1247, 0.3109], ["S", "16d", 0, 0.25, 0.0137], ["S", "16e", 0.2125, 0, 0.25], ["S", "32g", 0.0307, 0.0136, 0.8759]], "relaxed_in": "r²SCAN+rVV10", "starting_structure": "a calculated one from the Materials Project"}, "ground_state": {"method": "r²SCAN+rVV10", "program": "our DFT code", "energy_above_hull_meV_per_atom": 0, "magnetic_order": "none"}, "notes_on_the_results": {"notes": ["VASP then ran HSE06 on four of the defect's structures and on the perfect cell, with the atoms held. Those are the states that were stable in r²SCAN or might become so, and the hybrid hasn't tested any other charge. The valence-band top is the perfect cell's highest level, moved by r²SCAN's step from its k-point to the true top, and the gap of 3.4 eV is HSE06's by our DFT code.", "As the Fermi level rises through the gap, the defect's charge goes from +1 to 0, then −1. (+1/0) lies 0.12 eV above the valence-band top and 3.24 eV below the conduction-band bottom. (0/−1) lies 0.74 eV above the valence-band top and 2.61 eV below the conduction-band bottom.", "Counting from the valence-band top, the study from r²SCAN+rVV10's energies, in the same gap, has (0/−1) at 1.01 eV. That study's energy at a charge of 0 isn't plain r²SCAN's, whose self-interaction tends to spread a carrier. The trapped hole's energy is taken from its orbital, as calculated in the same structure without that carrier.", "At a charge of −1, it has 4 S at 2.24 Å, where Ge had 4 S at 2.22 Å. At a charge of 0, with one unpaired electron and 90% of the atoms' spin on two S, it has 4 S at 2.19 to 2.28 Å, where Ge had 4 S at 2.22 Å, and lies 0.3 Å off the site. At a charge of +1, it has 4 S at 2.20 to 2.35 Å, where Ge had 4 S at 2.22 Å, and lies 0.5 Å off the site, and one S atom has moved 1.4 Å off its site, and two S have formed a bond of 2.11 Å.", "With self-interaction taken out, the study in r²SCAN traps a hole 1.01 eV from the valence-band top, at a charge of 0. Methods can differ by half an eV or more on such a carrier, even on one structure.", "No starting structure put a second hole into the first one's distortion, so a state with two may lie lower than any here, which would deepen its level or add one.", "HSE06 often makes so wide a gap too narrow, by a few tenths of an eV or, in the widest, by over 2 eV, so levels may lie further from one edge or both than is given, and one just inside the true gap may be missed.", "Another form of this crystal is 2 meV per atom lower, so this one may be unstable to a distortion that this supercell can't hold."]}, "run_times": {"this_property": ["Our DFT code, r²SCAN single point (48 atoms, 2×2×2 k-mesh): 22 s on 4 vCPUs (AMD EPYC).", "Our DFT code, r²SCAN single point (48 atoms, 32 k-points): 20 s on 16 vCPUs (AMD EPYC).", "Our DFT code, r²SCAN single point with band energies, 4 runs (48 atoms): from 15 s (16 k-points, bands at 4 k-points) to 40 s (2×2×2 k-mesh, bands at 31 k-points) on 16 vCPUs (AMD EPYC), summing to 99 s.", "Our DFT code, HSE06 single point with band energies (48 atoms, 9 k-points, bands at 2 k-points): 3.8 min on 32 vCPUs (AMD EPYC).", "Our DFT code, r²SCAN DFPT Γ-point phonons, permittivity and Born charges with their ground state (48 atoms, 16 k-points, further k-points of its own for the field's response): 4.5 min on 16 vCPUs (AMD EPYC).", "pydefect, finite-size charge corrections, 28 runs: 2 to 4 s each on 4 vCPUs, summing to 76 s.", "Its runs, timed or not, include those on the perfect crystal, and the semilocal search for the defect's structures."]}}